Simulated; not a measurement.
{"series": "HfO2 with 2n Pr on cation sites and n anion vacancies, in a cell of 32 formula units, stress-free", "what_changes": "the number n", "about": "These values are gathered from the members' own records, and the series may have further members that aren't given here. A pair of members is compared in the methods that have both. The methods disagree on it if two put it in opposite orders, each by more than any stated margin, and it's otherwise too close to tell if one is within that margin. Signs are counted likewise. A percentage is null where the mean size is within the margin. Agreement between methods doesn't show that they're right.", "quantities": [{"quantity": "the monoclinic (P2₁/c) phase's energy over the polar phase's, in meV per formula unit", "methods_and_checks": ["DFT, from structures that the learned potential PET-MAD proposed. Each semilocal functional has its own relaxations, and any other method is a single point on those of r²SCAN+rVV10. The nearest checks against measurements follow, for r²SCAN+rVV10. The tetragonal phase's energy over the monoclinic's at 0 K, against the heats of that change in hot HfO2 and ZrO2: 28% too high on 2 values (mark 30%); the change is 98% off. This missed our marks. Whether the dopants with which one lab found a high remanent polarisation (Y, La, Sr, Ba, Nd, Sm and Er) favour polar over monoclinic HfO2, at 6.25%, more than those with a low one (Al, Ga, In, Mg, Co and Ni): 42 of 42 pairs go the right way. This met our marks. The order within either group wasn't tested. Which way HfO2's phases move with more Y, Sr, Ba, Mg or Ce, against experiment: 5 of 6 go the right way. This met our marks. The wrong one is Mg's."], "members": [{"member": "n = 0 (Hf32O64)", "r²SCAN+rVV10": -44.2, "r²SCAN": -61.7, "PBEsol": -60.8, "LDA": -49.6, "HSE06": -69.3, "RPA@r²SCAN": -45.1}, {"member": "n = 1 (Hf30Pr2O63)", "r²SCAN+rVV10": -19.4, "r²SCAN": -35.3, "PBEsol": -35.9, "LDA": -24.3, "HSE06": -43.3}, {"member": "n = 2 (Hf28Pr4O62)", "note": "Its own record lists a doubt. The cell that is listed as the polar phase is strongly distorted, and lies 34% of the way to the tetragonal phase.", "r²SCAN": -25.1, "PBEsol": -22.3, "LDA": -6.0, "HSE06": -32.2}, {"member": "n = 3 (Hf26Pr6O61)", "note": "Its own record lists a doubt. The cell that is listed as the polar phase is strongly distorted, and lies 29% of the way to the tetragonal phase.", "r²SCAN": -5.1, "PBEsol": -2.2, "LDA": 13.3, "HSE06": -11.5}]}, {"quantity": "the tetragonal (P4₂/nmc) phase's energy over the polar phase's, in meV per formula unit", "methods_and_checks": ["DFT, from structures that the learned potential PET-MAD proposed. Each semilocal functional has its own relaxations, and any other method is a single point on those of r²SCAN+rVV10. The nearest checks against measurements follow, for r²SCAN+rVV10. The tetragonal phase's energy over the monoclinic's at 0 K, against the heats of that change in hot HfO2 and ZrO2: 28% too high on 2 values (mark 30%); the change is 98% off. This missed our marks. Whether the dopants with which one lab found a high remanent polarisation (Y, La, Sr, Ba, Nd, Sm and Er) favour polar over monoclinic HfO2, at 6.25%, more than those with a low one (Al, Ga, In, Mg, Co and Ni): 42 of 42 pairs go the right way. This met our marks. The order within either group wasn't tested. Which way HfO2's phases move with more Y, Sr, Ba, Mg or Ce, against experiment: 5 of 6 go the right way. This met our marks. The wrong one is Mg's."], "members": [{"member": "n = 0 (Hf32O64)", "r²SCAN+rVV10": 81.3, "r²SCAN": 82.7, "PBEsol": 75.3, "HSE06": 77.2, "RPA@r²SCAN": 74.4}, {"member": "n = 1 (Hf30Pr2O63)", "note": "Its own record lists a doubt. The cell that is listed as tetragonal is so only on average. It has distorted with the cell's own period, and only 57% of the Hf and Zr that could have eight bonds keep them. An undistorted tetragonal phase would lie higher.", "r²SCAN+rVV10": 33.8, "r²SCAN": 32.9, "PBEsol": 28.4, "LDA": 23.1, "HSE06": 27.7}, {"member": "n = 2 (Hf28Pr4O62)", "note": "Its own record lists a doubt. The cell that is listed as the polar phase is strongly distorted, and lies 34% of the way to the tetragonal phase. The cell that is listed as tetragonal is so only on average. It has distorted with the cell's own period, and only 57% of the Hf and Zr that could have eight bonds keep them. An undistorted tetragonal phase would lie higher. In r²SCAN, the tetragonal phase distorted past our own limits for counting it as that phase.", "PBEsol": -11.1, "LDA": -21.0, "HSE06": -9.3}, {"member": "n = 3 (Hf26Pr6O61)", "note": "In r²SCAN+rVV10 the tetragonal cell is nearer to the cubic phase than to the tetragonal one. Its own record lists a doubt. The cell that is listed as the polar phase is strongly distorted, and lies 29% of the way to the tetragonal phase. The cell that is listed as tetragonal is so only on average. It has distorted with the cell's own period, and only 31% of the Hf and Zr that could have eight bonds keep them. An undistorted tetragonal phase would lie higher.", "r²SCAN": -77.3, "PBEsol": -74.2, "LDA": -83.7, "HSE06": -77.8}]}, {"quantity": "the polar phase's gap, in eV", "methods_and_checks": ["DFT, from structures that the learned potential PET-MAD proposed. Each semilocal functional has its own relaxations, and any other method is a single point on those of r²SCAN+rVV10. The gap counts a defect's level. The nearest checks against measurements follow. The HSE06 gap, against a film of Hf0.5Zr0.5O2: 6% too high on 1 value (mark 10%). This met our marks."], "members": [{"member": "n = 0 (Hf32O64)", "r²SCAN+rVV10": 4.98, "r²SCAN": 4.98, "PBEsol": 4.38, "LDA": 4.37, "HSE06": 6.14, "G₀W₀@r²SCAN": 6.47}, {"member": "n = 1 (Hf30Pr2O63)", "r²SCAN+rVV10": 3.89, "r²SCAN": 3.95, "PBEsol": 3.43, "LDA": 3.4, "HSE06": 4.96}, {"member": "n = 2 (Hf28Pr4O62)", "note": "Its own record lists a doubt. The cell that is listed as the polar phase is strongly distorted, and lies 34% of the way to the tetragonal phase.", "r²SCAN+rVV10": 4.43, "r²SCAN": 4.5, "PBEsol": 3.93, "LDA": 3.87, "HSE06": 5.57}, {"member": "n = 3 (Hf26Pr6O61)", "note": "Its own record lists a doubt. The cell that is listed as the polar phase is strongly distorted, and lies 29% of the way to the tetragonal phase.", "r²SCAN+rVV10": 4.04, "r²SCAN": 4.11, "PBEsol": 3.57, "LDA": 3.52, "HSE06": 5.16}], "agreement": {"margin": 0.03, "all methods": {"on_each_member's_sign": {"agree": 4, "disagree": 0}, "on_each_pair's_order": {"agree": 6, "disagree": 0}}, "r²SCAN against r²SCAN+rVV10": {"on_each_member's_sign": {"agree": 4, "disagree": 0}, "on_each_pair's_order": {"agree": 6, "disagree": 0}, "mean_difference": 0.05, "mean_absolute_difference_as_percent_of_the_mean_size": 1.2, "mean_absolute_difference_in_changes_between_members_as_percent_of_their_mean_size": 6.0}, "PBEsol against r²SCAN+rVV10": {"on_each_member's_sign": {"agree": 4, "disagree": 0}, "on_each_pair's_order": {"agree": 6, "disagree": 0}, "mean_difference": -0.508, "mean_absolute_difference_as_percent_of_the_mean_size": 11.7, "mean_absolute_difference_in_changes_between_members_as_percent_of_their_mean_size": 12.3}, "LDA against r²SCAN+rVV10": {"on_each_member's_sign": {"agree": 4, "disagree": 0}, "on_each_pair's_order": {"agree": 6, "disagree": 0}, "mean_difference": -0.545, "mean_absolute_difference_as_percent_of_the_mean_size": 12.6, "mean_absolute_difference_in_changes_between_members_as_percent_of_their_mean_size": 10.9}, "HSE06 against r²SCAN+rVV10": {"on_each_member's_sign": {"agree": 4, "disagree": 0}, "on_each_pair's_order": {"agree": 6, "disagree": 0}, "mean_difference": 1.12, "mean_absolute_difference_as_percent_of_the_mean_size": 25.9, "mean_absolute_difference_in_changes_between_members_as_percent_of_their_mean_size": 7.9}}}, {"quantity": "the barrier to uniform reversal by the tetragonal structure, in meV per formula unit", "methods_and_checks": ["DFT, from structures that the learned potential PET-MAD proposed. Each semilocal functional has its own relaxations, and any other method is a single point on those of r²SCAN+rVV10. A barrier is its top over the starting state, so it leaves out the larger climb from any lower structure on the way. Barriers have no measured values. The nearest checks against measurements follow, for r²SCAN+rVV10. The steepest slope of a uniform reversal's energy against its polarisation, on the route where it's least, against the coercive fields along c of (111) HfO2 films with Ce, Y or Zr: 7.7 times as large on 5 values (mark 50%). This missed our marks. Films switch by nuclei and moving walls."], "members": [{"member": "n = 0 (Hf32O64)", "r²SCAN+rVV10": 85.6, "r²SCAN": 84.6, "PBEsol": 79.8, "LDA": 78.9, "HSE06": 80.2, "RPA@r²SCAN": 83.9}, {"member": "n = 1 (Hf30Pr2O63)", "r²SCAN+rVV10": 61.7, "r²SCAN": 59.6, "PBEsol": 53.6, "LDA": 52.0, "HSE06": 53.7}, {"member": "n = 2 (Hf28Pr4O62)", "note": "No value, as the reversed state relaxed to a structure nearer to the tetragonal phase."}, {"member": "n = 3 (Hf26Pr6O61)", "note": "Its own record lists a doubt. The cell that is listed as the polar phase is strongly distorted, and lies 29% of the way to the tetragonal phase. In r²SCAN, the reversed state of the route by the tetragonal structure relaxed to a structure nearer to the tetragonal phase. In PBEsol, the reversed state of the route by the tetragonal structure relaxed to a structure nearer to the tetragonal phase. In LDA, the reversed state of the route by the tetragonal structure relaxed to a structure nearer to the tetragonal phase.", "HSE06": 63.5}]}, {"quantity": "the barrier to uniform reversal across the cation planes, in meV per formula unit", "methods_and_checks": ["DFT, from structures that the learned potential PET-MAD proposed. Each semilocal functional has its own relaxations, and any other method is a single point on those of r²SCAN+rVV10. A barrier is its top over the starting state, so it leaves out the larger climb from any lower structure on the way. Barriers have no measured values. The nearest checks against measurements follow, for r²SCAN+rVV10. The steepest slope of a uniform reversal's energy against its polarisation, on the route where it's least, against the coercive fields along c of (111) HfO2 films with Ce, Y or Zr: 7.7 times as large on 5 values (mark 50%). This missed our marks. Films switch by nuclei and moving walls."], "members": [{"member": "n = 0 (Hf32O64)", "r²SCAN+rVV10": 167.7, "r²SCAN": 182.0, "PBEsol": 170.5, "LDA": 166.2, "HSE06": 200.1, "RPA@r²SCAN": 180.2}, {"member": "n = 1 (Hf30Pr2O63)", "r²SCAN+rVV10": 153.8, "r²SCAN": 165.0, "PBEsol": 153.7, "LDA": 151.3, "HSE06": 180.5}, {"member": "n = 2 (Hf28Pr4O62)", "note": "Its own record lists a doubt. The cell that is listed as the polar phase is strongly distorted, and lies 34% of the way to the tetragonal phase. In PBEsol, the reversed state of the route across the cation planes relaxed to a structure nearer to the tetragonal phase. In LDA, the reversed state of the route across the cation planes relaxed to a structure nearer to the tetragonal phase. On the route across the cation planes, in r²SCAN+rVV10 and r²SCAN, an atom ends on another site than its own, as when it fills a vacancy. That hop is part of the route's energies and of the charge that it moves.", "r²SCAN": 194.7, "HSE06": 211.7}, {"member": "n = 3 (Hf26Pr6O61)", "note": "No value, as the reversed state relaxed to a structure nearer to the tetragonal phase."}]}, {"quantity": "the barrier on the lowest free path found, in meV per formula unit", "methods_and_checks": ["DFT, from structures that the learned potential PET-MAD proposed. Each semilocal functional has its own relaxations, and any other method is a single point on those of r²SCAN+rVV10. A barrier is its top over the starting state, so it leaves out the larger climb from any lower structure on the way. On a free path the rows of atoms needn't reverse in step, so its barrier depends on the cell's size. The main method is r²SCAN+rVV10. The other methods have only the saddle that is highest in the main one. Barriers have no measured values. The nearest checks against measurements follow, for r²SCAN+rVV10. The steepest slope of a uniform reversal's energy against its polarisation, on the route where it's least, against the coercive fields along c of (111) HfO2 films with Ce, Y or Zr: 7.7 times as large on 5 values (mark 50%). This missed our marks. Films switch by nuclei and moving walls."], "members": [{"member": "n = 0 (Hf32O64)", "r²SCAN+rVV10": 60.9, "r²SCAN": 65.4, "PBEsol": 60.0, "LDA": 59.7}, {"member": "n = 1 (Hf30Pr2O63)", "r²SCAN+rVV10": 45.7, "r²SCAN": 51.3, "PBEsol": 46.2, "LDA": 44.4}, {"member": "n = 2 (Hf28Pr4O62)", "note": "Not every route had a reversed state to search towards. The free path began as the route across the cation planes. Its own record lists a doubt. The cell that is listed as the polar phase is strongly distorted, and lies 34% of the way to the tetragonal phase. On the route across the cation planes, in r²SCAN+rVV10 and r²SCAN, an atom ends on another site than its own, as when it fills a vacancy. That hop is part of the route's energies and of the charge that it moves.", "r²SCAN": 61.3, "PBEsol": 63.3, "LDA": 66.4, "HSE06": 68.8}, {"member": "n = 3 (Hf26Pr6O61)", "note": "No value, for a reason that its own record gives."}]}, {"quantity": "the polarisation that reverses by the tetragonal structure, in μC/cm²", "methods_and_checks": ["DFT, from structures that the learned potential PET-MAD proposed. Each semilocal functional has its own relaxations, and any other method is a single point on those of r²SCAN+rVV10. The nearest checks against measurements follow, for r²SCAN+rVV10. The polarisation by the tetragonal route, against spontaneous ones inferred from Y-doped HfO2 films: 12% off on 3 values (mark 20%). This met our marks. That polarisation, against √3 times the remanent one of (111) HfO2 films with Ce, Y or Zr: 2.1 times as large on 5 values (mark 20%); the changes are 46% off; 2 of 2 go the right way. This missed our marks. A remanent value counts only the part of a film that is polar and switches."], "members": [{"member": "n = 0 (Hf32O64)", "r²SCAN+rVV10": 53.9, "r²SCAN": 52.2, "PBEsol": 54.4, "LDA": 56.9}, {"member": "n = 1 (Hf30Pr2O63)", "r²SCAN+rVV10": 48.4, "r²SCAN": 46.5, "PBEsol": 48.6, "LDA": 50.8}, {"member": "n = 2 (Hf28Pr4O62)", "note": "No value, as the reversed state relaxed to a structure nearer to the tetragonal phase."}, {"member": "n = 3 (Hf26Pr6O61)", "note": "Its own record lists a doubt. The cell that is listed as the polar phase is strongly distorted, and lies 29% of the way to the tetragonal phase. In r²SCAN, the reversed state of the route by the tetragonal structure relaxed to a structure nearer to the tetragonal phase. In PBEsol, the reversed state of the route by the tetragonal structure relaxed to a structure nearer to the tetragonal phase. In LDA, the reversed state of the route by the tetragonal structure relaxed to a structure nearer to the tetragonal phase."}]}, {"quantity": "the polarisation that reverses across the cation planes, in μC/cm²", "methods_and_checks": ["DFT, from structures that the learned potential PET-MAD proposed. Each semilocal functional has its own relaxations, and any other method is a single point on those of r²SCAN+rVV10. The nearest checks against measurements follow, for r²SCAN+rVV10. The polarisation by the tetragonal route, against spontaneous ones inferred from Y-doped HfO2 films: 12% off on 3 values (mark 20%). This met our marks. That polarisation, against √3 times the remanent one of (111) HfO2 films with Ce, Y or Zr: 2.1 times as large on 5 values (mark 20%); the changes are 46% off; 2 of 2 go the right way. This missed our marks. A remanent value counts only the part of a film that is polar and switches."], "members": [{"member": "n = 0 (Hf32O64)", "r²SCAN+rVV10": 68.2, "r²SCAN": 69.3, "PBEsol": 67.7, "LDA": 67.4}, {"member": "n = 1 (Hf30Pr2O63)", "r²SCAN+rVV10": 66.4, "r²SCAN": 67.8, "PBEsol": 66.6, "LDA": 66.2}, {"member": "n = 2 (Hf28Pr4O62)", "note": "Its own record lists a doubt. The cell that is listed as the polar phase is strongly distorted, and lies 34% of the way to the tetragonal phase. In PBEsol, the reversed state of the route across the cation planes relaxed to a structure nearer to the tetragonal phase. In LDA, the reversed state of the route across the cation planes relaxed to a structure nearer to the tetragonal phase. On the route across the cation planes, in r²SCAN+rVV10 and r²SCAN, an atom ends on another site than its own, as when it fills a vacancy. That hop is part of the route's energies and of the charge that it moves.", "r²SCAN": 74.9}, {"member": "n = 3 (Hf26Pr6O61)", "note": "No value, as the reversed state relaxed to a structure nearer to the tetragonal phase."}]}]}